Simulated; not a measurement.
{"formula": "ZrNiAl3", "space_group": "Pnma", "property": "relaxed structure and formation energy", "method": {"name": "r²SCAN", "program": "dft", "known_error": "On alloys and other crystals with few anions or none in our tests, it missed measured formation enthalpies by 0.05 eV per atom and volumes by 1.5% on average. Its competing phases and elements may have used any of our builds. Put on one zero, their energies agreed within 0.13 meV per atom in nine of ten, but about one magnetic run in fifty ended in another state."}, "notes": ["A learned potential took the relaxation's first steps, and DFT finished it. No distortion of lower symmetry was looked for, except any that an order of spins or orbitals brings, so the crystal may be unstable against one.", "The hull is built from a list of measured and predicted phases of these elements, in the same method. Most of those were relaxed by a learned potential and then loosely by DFT, which in a few left the potential's cell as it was.", "In our tests the cohesive energies of 22 transition metals missed by 0.4 eV per atom on average, and a compound carries its elements' errors in proportion.", "The states at the Fermi level are averaged over about 0.1 eV.", "A label such as Al1 counts that element's sites, in the structure's order.", "The formation energy is relative to ω-Zr (lower in r²SCAN than its usual form), ferromagnetic fcc Ni and fcc Al.", "Our list of phases has no other structure of this formula, so none was compared."], "values": {"formation_energy_eV_per_atom": -0.604, "energy_above_hull_meV_per_atom": 44, "cohesive_energy_eV_per_atom": 4.83, "band_gap_eV": 0.0, "states_at_fermi_level_per_eV_per_atom": 0.41, "unenhanced_sommerfeld_coefficient_mJ_per_K2_per_mol_of_atoms": 0.97, "density_g_per_cm3": 4.84, "volume_Å3_per_atom": 15.85, "magnetic_order": "none", "dimensions_of_bonding": 3, "is_polar": false, "nearest_neighbours_Å": {"Ni–Al": 2.31, "Zr–Al": 2.88}, "neighbours": {"Zr": "11 Al at 2.88 to 3.48 Å, 2 Ni at 3.06 Å and 2 Zr at 3.53 Å", "Ni": "7 Al (2 at 2.31, 1 at 2.36 and 4 at 2.43 Å) and 2 Zr at 3.06 Å", "Al1": "3 Ni (1 at 2.36 and 2 at 2.43 Å), 6 Al (1 at 2.60, 3 at 2.74 and 2 at 3.00 Å) and 3 Zr (2 at 2.91 and 1 at 3.11 Å)", "Al2": "2 Ni at 2.43 Å, 6 Al at 2.60 to 2.88 Å and 4 Zr (2 at 2.88, 1 at 3.31 and 1 at 3.48 Å)", "Al3": "2 Ni at 2.31 Å (151° apart), 6 Al (2 at 2.82, 2 at 2.88 and 2 at 3.00 Å) and 4 Zr (2 at 2.98, 1 at 3.04 and 1 at 3.33 Å) [distorted cuboctahedron]"}, "shortest_distances_of_other_pairs_Å": {"Ni–Ni": 3.93}, "lowest_mixture_of_other_formulas": [{"formula": "Zr6Ni7Al16", "space_group": "Fm-3m", "share_of_atoms": 0.446, "formation_energy_eV_per_atom": -0.683, "structure_is_from": "the Materials Project"}, {"formula": "ZrAl2", "space_group": "P6_3/mmc", "share_of_atoms": 0.323, "formation_energy_eV_per_atom": -0.607, "structure_is_from": "the Materials Project"}, {"formula": "Ni2Al3", "space_group": "P-3m1", "share_of_atoms": 0.231, "formation_energy_eV_per_atom": -0.64, "structure_is_from": "the Materials Project"}], "energy_above_that_mixture_meV_per_atom": 44}, "structure": {"cell": {"a": 7.91, "b": 3.93, "c": 10.195}, "sites": [["Zr", "4c", 0.1845, 0.25, 0.0122], ["Ni", "4c", 0.1018, 0.25, 0.3528], ["Al", "4c", 0.0586, 0.25, 0.5817], ["Al", "4c", 0.3586, 0.25, 0.7166], ["Al", "4c", 0.3859, 0.25, 0.2993]], "relaxed_in": "r²SCAN", "before_relaxation": {"source": "a calculated one from the Alexandria database", "space_group": "Pnma", "cell": {"a": 7.937, "b": 3.964, "c": 10.266}, "sites": [["Zr", "4c", 0.1844, 0.25, 0.0133], ["Ni", "4c", 0.0992, 0.25, 0.3522], ["Al", "4c", 0.06, 0.25, 0.5815], ["Al", "4c", 0.3593, 0.25, 0.7161], ["Al", "4c", 0.3853, 0.25, 0.3027]]}}, "notes_on_the_results": {"notes": ["The relaxed crystal is itself among the listed phases, one from Alexandria.", "No lower state came from starting with parallel or opposed spins."]}, "run_times": {"relaxation_and_ground_state": ["The learned potential PET-OMat, first guess at the structure, which DFT may not use (20 atoms): 14 s on 4 vCPUs (AMD EPYC).", "r²SCAN single point, 3 runs (20 atoms): from 16 s (120 k-points, light settings) to 22 s (36 k-points, spin-polarised) on 4 vCPUs (AMD EPYC), summing to 57 s.", "r²SCAN single point, 9 runs: from 10 s (20 atoms, 120 k-points, spin-polarised, light settings) to 34 s (40 atoms, 72 k-points, spin-polarised, light settings) on 16 vCPUs (AMD EPYC), summing to 2.6 min.", "r²SCAN relaxation (20 atoms, 120 k-points, 5 steps): 18 s on 16 vCPUs (AMD EPYC).", "r²SCAN single point with band energies (20 atoms, 144 k-points, bands at 156 k-points): 16 s on 16 vCPUs (AMD EPYC).", "Together these used 56 vCPU-minutes."]}}